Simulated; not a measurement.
{"molecule": "ScCl2(NHMe)", "what": "The cross section and rate for the ionisation of dichloro(methylamido)scandium by electrons, with its polarisability, in the gas", "formula": "CH4Cl2NSc", "ligands": {"NHMe": "methylamido"}, "about": "Each species is calculated as one molecule in vacuum, in its lowest form found. Molecules are chosen to fill series, and some have never been made.", "series": ["The ions of MCl2(NHMe), in the gas", "The ions of ScCl2X, in the gas", "The ions of ScCl₃₋ₙ(NHMe)ₙ, in the gas"], "method": {"structure": "The lowest form found of the neutral, a singlet, from starts that the learned potential OrbMol-v2 proposed. It was relaxed in ωB97X-D3(BJ), in PySCF.", "cross_section": "The binary-encounter-Bethe (BEB) model of Kim and Rudd (Phys. Rev. A 50, 3954), a formula with no fitted constant, on the binding and kinetic energies of Hartree–Fock orbitals from PySCF 2.15.1. Those are in def2-TZVP. The level with the largest share (99%) of the orbital that ωB97X-D3(BJ)'s ion lacks is moved to ωB97M-V's vertical ionisation energy, as is any that lies above that, and the others keep Hartree–Fock's energies, which are often too deep. The rates depend strongly on those levels, so they're rougher than the peak. It's the total over all the ions that a collision gives, but leaves out excitation followed by autoionisation. Orbitals of like energies are listed together. Atoms beyond Ne have that basis uncontracted, and SBKJC core potentials, after Huo and Kim (Chem. Phys. Lett. 319, 576). Ionisation from those cores is left out.", "on_G₀W₀'s_levels": "The same sum, on ωB97X-D3(BJ)'s orbitals in that basis, with their binding energies from PySCF's G₀W₀ (density-fitted, by analytic continuation), and with no level moved. Each estimates a band of the photoelectron spectrum, without spin–orbit coupling, though beyond about 20 eV a real band often breaks up into satellites. Levels that DFT puts deeper than 40 eV only keep DFT's energies, and are marked so. A level's make-up is Löwdin's, in the free atoms' orbitals.", "dipole_and_polarisability": "ωB97M-V without its VV10 term, in PySCF, with all electrons in x2c-TZVPPall and diffuse functions. The polarisability is the electronic part alone, from the dipole in small static fields."}, "checks_against_measurements": ["On 1 measured peak cross section of a transition metal's compound, BEB on Hartree–Fock's levels is off by 0.30 Å² (2.0%), but that is too few to judge. BEB on G₀W₀'s levels is off by 9.7%.", "The rates, and the cross sections away from the peak, aren't checked.", "On 23 measured first photoelectron bands of transition metals' compounds (mostly closed shells), G₀W₀ is off by a mean of 0.25 eV (2.6%) and at most 0.7 eV, which passes the limit of 5% that was set beforehand. Their deeper levels aren't checked.", "On 16 measured polarisabilities (of hydrides, halides, three metallocenes and OsO4), ωB97M-V is off by a mean of 0.31 Å³ (3.6%), which passes the limit of 6% that was set beforehand, as do its trends. It had no case like this one, so this counts as unchecked."], "vertical_ionisation_energy_eV": {"ωB97M-V": 9.42, "PBE0-D3(BJ)": 9.29, "r²SCAN-D4": 9.22, "B2GP-PLYP-D3(BJ)": 9.44, "CCSD(T)": 9.52}, "Hartree–Fock_orbitals_[binding_eV,kinetic_eV,electrons]": [[10.4, 39.4, 2, "moved to the ionisation energy"], [12.3, 23.1, 6], [12.5, 22.3, 2], [13.1, 26.8, 2], [13.4, 38.5, 2], [13.7, 25.6, 2], [15.6, 36.7, 2], [16.2, 26.9, 2], [17.6, 32.6, 2], [24.3, 39.2, 2], [28.6, 15.7, 4], [31.3, 48.1, 2], [45.5, 56.7, 6], [73.2, 32.5, 2], [306.3, 436.0, 2], [422.8, 601.9, 2]], "BEB_cross_section_Å²": {"10 eV": 0.0759, "12 eV": 0.352, "15 eV": 2.05, "20 eV": 5.54, "30 eV": 10.1, "50 eV": 13.8, "70 eV": 14.5, "100 eV": 14.1, "200 eV": 11.1, "500 eV": 6.5, "1000 eV": 3.93}, "its_peak": {"eV": 72, "Å²": 14.5}, "BEB_rate_coefficient_for_Maxwellian_electrons_m³_per_s": {"kT = 2 eV": {"value": 3.1e-16, "with_the_methods'_highest_and_lowest_ionisation_energies": [3e-16, 3.3e-16]}, "kT = 3 eV": {"value": 2.8e-15, "with_the_methods'_highest_and_lowest_ionisation_energies": [2.7e-15, 2.9e-15]}, "kT = 5 eV": {"value": 1.9e-14, "with_the_methods'_highest_and_lowest_ionisation_energies": [1.9e-14, 1.9e-14]}, "kT = 10 eV": {"value": 1e-13, "with_the_methods'_highest_and_lowest_ionisation_energies": [1e-13, 1e-13]}}, "on_G₀W₀'s_levels": {"G₀W₀_levels_[binding_eV,kinetic_eV,electrons,make-up]": [[9.7, 42.1, 2, "70% N 2p"], [11.6, 23.1, 4, "95% Cl 3p"], [11.6, 26.2, 2, "81% Cl 3p"], [11.7, 23.2, 2, "88% Cl 3p"], [12.2, 28.1, 2, "90% Cl 3p"], [12.4, 40.6, 2, "34% N 2p"], [12.7, 26.1, 2, "81% Cl 3p"], [14.6, 36.8, 2, "38% C 2p, 34% N 2p"], [15.3, 27.4, 2, "53% C 2p, 29% H 1s"], [16.4, 33.7, 2, "38% N 2p, 32% C 2p"], [21.9, 40.4, 2, "35% H 1s, 29% C 2s"], [23.9, 15.8, 4, "90% Cl 3s"], [27.0, 48.7, 2, "47% N 2s"], [39.7, 56.1, 6, "98% Sc 3p"], [62.7, 32.2, 2, "98% Sc 3s", "DFT's"], [280.4, 435.5, 2, "99% C 1s", "DFT's"], [391.9, 601.4, 2, "100% N 1s", "DFT's"]], "BEB_cross_section_Å²": {"10 eV": 0.0332, "12 eV": 0.435, "15 eV": 2.72, "20 eV": 6.59, "30 eV": 11.6, "50 eV": 15.5, "70 eV": 16.2, "100 eV": 15.6, "200 eV": 12.2, "500 eV": 7.11, "1000 eV": 4.29}, "its_peak": {"eV": 71, "Å²": 16.2}, "BEB_rate_coefficient_for_Maxwellian_electrons_m³_per_s": {"kT = 2 eV": 3.9e-16, "kT = 3 eV": 3.4e-15, "kT = 5 eV": 2.3e-14, "kT = 10 eV": 1.2e-13}, "agreement": "Its first level, at 9.71 eV, is 3% above ωB97M-V's vertical ionisation energy. Its peak is 11% above that on Hartree–Fock's levels, and its rate at kT = 3 eV is 24% above theirs."}, "in_ωB97M-V": {"dipole_moment_D": 3.01, "mean_polarisability_Å³": 12.6}, "atoms_in_ωB97X-D3(BJ)_Å": "Sc 0.000 0.000 0.000; Cl -1.828 -1.364 0.338; Cl 0.422 2.087 0.894; C 2.587 -0.085 -1.642; N 1.341 -0.706 -1.200; H 2.689 0.901 -1.182; H 2.610 0.052 -2.728; H 3.462 -0.677 -1.352; H 1.221 -1.623 -1.618", "run_times": ["ωB97X-D3(BJ) relaxations of a neutral species, with its vibrations, and its single points in four functionals and with spin–orbit coupling, and its ions at that structure, its Hartree–Fock orbitals and its dipole in small fields, in PySCF (9 atoms): 727 s on 4 vCPUs (AMD EPYC).", "ωB97X-D3(BJ) single points of a neutral and its cation, with the neutral's Hartree–Fock orbitals and G0W0 levels, in PySCF (9 atoms): 82 s on 4 vCPUs (AMD EPYC)."]}